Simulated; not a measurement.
{"formula": "Y", "space_group": "P6_3/mmc", "property": "Bader charges", "method": {"name": "r²SCAN, with Bader's analysis of the density", "program": "our DFT code", "known_error": "In our tests on over 100 crystals, our DFT code's and VASP's mean charges of an element differed by 0.01 e in the median, and by about 0.3 e at most, in perchlorates, where our DFT code's match a calculation with all the electrons."}, "notes": ["A Bader charge is not an oxidation state: in a salt it's usually smaller, and in an alloy it also counts how the atoms share the space.", "Our own script averages the atoms' charges, and gives any maximum of the density on a bond between two like atoms of a non-metal or metalloid to those atoms.", "Electrons between the atoms, as in an electride, count as an atom's unless the density has a maximum there.", "The remaining notes are on the crystal's structure and ground state.", "A crystal with this formula and space group has been made, but this one began from another, predicted structure, and needn't have the same arrangement of atoms.", "r²SCAN can give a metal moments that are too large, or that the real one lacks, and can choose the wrong order."], "caution": "Some of these results are doubtful; see the notes after them.", "values": {"mean_charges_e": {"Y": null}, "mean_basin_volumes_Å3": {"Y": 32.3}, "electrons_outside_the_atoms_per_formula_unit": null}, "structure": {"cell": {"a": 3.63, "c": 11.789}, "sites": [["Y", "2a", 0, 0, 0], ["Y", "2c", "1/3", "2/3", 0.25]], "relaxed_in": "r²SCAN", "starting_structure": "a calculated one from the Alexandria database"}, "ground_state": {"method": "r²SCAN", "program": "our DFT code", "energy_above_hull_meV_per_atom": 31, "magnetic_order": "antiferromagnetic"}, "notes_on_the_results": {"notes": ["The density has maxima away from the nuclei, whose 0.13 electrons per formula unit belong to no atom.", "Some are so faint that a small change of the density could remove them. Y has +0.13 e with them and about +0.00 without, so its charge is not settled.", "The basins leave out 4% of the cell, where the density is under 0.001 electrons per bohr³ or belongs to no atom.", "The remaining notes are on the crystal's structure and ground state.", "Another structure of this formula, a measured one (COD 9010984) in space group P6_3/mmc too but with its atoms arranged differently, lies 31 meV per atom below the crystal."]}, "run_times": {"this_property": ["Our DFT code, r²SCAN single point with Bader charges (4 atoms, 1,944 k-points, spin-polarised): 2.5 min on 4 vCPUs (AMD EPYC)."]}}